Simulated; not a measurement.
{"formula": "ZnAl2Se4", "space_group": "I-4", "property": "Seebeck coefficient against doping and temperature", "of": {"carriers": "electrons"}, "method": {"name": "Boltzmann equation at a constant relaxation time, on r²SCAN's bands with spin–orbit coupling", "program": "The DFT code and BoltzTraP2 26.3.1", "known_error": "In our only tests with gaps over 1 eV in r²SCAN, on three oxides and TiCoSb, whose gaps reach 2.2 eV, it fell short of all 14 measured coefficients, typically by a third."}, "notes": ["BoltzTraP2 interpolated the bands from 267 k-points that symmetry leaves distinct, and misses further points near the edges by about 1 meV.", "Each mass is that of one parabolic band with as many electrons and the same conductivity or Seebeck coefficient.", "The values without an axis are for grains of all orientations side by side.", "While one sign of carrier conducts, the coefficient depends on how the relaxation time changes with energy, and not on its length. The second set of values has scattering in proportion to the density of states, which in doped crystals missed measurements by more, nearly always falling short, and sometimes had the wrong sign.", "Doping only moves the Fermi level in the static crystal's bands, which is crude at 10²¹ per cm³. Phonon drag and polarons are left out, and whether the crystal can be so doped or so heated isn't calculated.", "The remaining notes are on the crystal's structure and ground state.", "The gap in r²SCAN is typically 20 to 30% too narrow, by our tests."], "caution": "Some of these results are doubtful; see the notes after them.", "structure": {"cell": {"a": 5.571, "c": 10.909}, "sites": [["Zn", "2a", 0, 0, 0], ["Al", "2b", 0, 0, 0.5], ["Al", "2c", 0, 0.5, 0.25], ["Se", "8g", 0.2385, 0.2511, 0.6313]], "relaxed_in": "r²SCAN", "starting_structure": "a measured one from the Crystallography Open Database"}, "values": {"net_doping_per_cm3": [1e+18, 1e+19, 1e+20, 1e+21], "seebeck_coefficient_microvolt_per_K": {"300 K": [-302, -128, -37, null], "600 K": [-397, -209, -90, null], "900 K": [-472, -282, -151, null]}, "seebeck_coefficient_with_scattering_by_density_of_states_microvolt_per_K": {"300 K": [-250, -87, -9, null], "600 K": [-337, -151, -18, null], "900 K": [-390, -198, -40, null]}, "seebeck_coefficient_by_axis_microvolt_per_K": {"a": {"300 K": [-303, -129, -37, null], "600 K": [-398, -210, -87, null], "900 K": [-470, -280, -147, null]}, "c": {"300 K": [-300, -126, -37, null], "600 K": [-394, -207, -99, null], "900 K": [-476, -286, -166, null]}}, "conductivity_over_relaxation_time_1e18_per_ohm_m_s": {"300 K": [0.12, 1.2, 8.9, null], "600 K": [0.11, 1.1, 8.6, null], "900 K": [0.1, 0.98, 8.2, null]}, "conductivity_over_relaxation_time_by_axis_1e18_per_ohm_m_s": {"a": {"300 K": [0.14, 1.3, 10, null], "600 K": [0.13, 1.3, 10, null], "900 K": [0.12, 1.1, 9.4, null]}, "c": {"300 K": [0.086, 0.81, 5.8, null], "600 K": [0.077, 0.74, 5.8, null], "900 K": [0.069, 0.67, 5.8, null]}}, "fermi_level_above_the_conduction_band_bottom_eV": {"300 K": [-0.02, 0.06, 0.29, null], "600 K": [-0.11, 0.03, 0.27, null], "900 K": [-0.22, -0.03, 0.23, null]}, "conductivity_mass_in_electron_masses": {"300 K": [0.23, 0.24, 0.32, null], "600 K": [0.25, 0.26, 0.33, null], "900 K": [0.28, 0.29, 0.34, null]}, "seebeck_mass_in_electron_masses": {"300 K": [0.22, 0.23, 0.27, null], "600 K": [0.24, 0.24, 0.34, null], "900 K": [0.28, 0.29, 0.44, null]}, "highest_power_factor_over_relaxation_time_1e10_W_per_m_K2_s": {"300 K": 8.3, "600 K": 28, "900 K": 54}, "doping_at_that_power_factor_per_cm3": {"300 K": 4e+20, "600 K": 5e+20, "900 K": 6e+20}, "seebeck_coefficient_at_that_power_factor_microvolt_per_K": {"300 K": -53, "600 K": -92, "900 K": -120}, "with_a_coefficient_of_at_least_100_microvolt_per_K": {"highest_power_factor_over_relaxation_time_1e10_W_per_m_K2_s": {"300 K": 1.9, "600 K": 5.9}, "doping_at_that_power_factor_per_cm3": {"300 K": 9e+18, "600 K": 6e+19}, "seebeck_coefficient_at_that_power_factor_microvolt_per_K": {"300 K": -133, "600 K": -100}}, "gap_of_these_bands_eV": 2.75}, "ground_state": {"method": "r²SCAN", "program": "dft", "energy_above_hull_meV_per_atom": 0, "magnetic_order": "none"}, "notes_on_the_results": {"notes": ["The bands have a gap of 2.75 eV, against a gap of 2.87 eV without spin–orbit coupling.", "Within 0.3 eV of their bottom, the conduction bands have minima at Γ (one valley).", "A null Seebeck coefficient at one doping is where the Fermi level would lie over 0.5 eV beyond the gap, which wasn't calculated.", "The highest power factor is sought among the dopings of 10¹⁷ to 10²¹ per cm³ that give the coefficient the carriers' own sign, and leave the Fermi level within 0.5 eV of the gap. At 300, 600 and 900 K it is still rising at one of those limits. At 300 and 600 K its coefficient is under 100 μV/K in size, so the carriers' own conduction of heat would leave a poor thermoelectric.", "The remaining notes are on the crystal's structure and ground state.", "Only estimates put some other structures of this formula higher, so one may still be lower. They rest partly on a stored DFT result in the DFT code's r²SCAN+rVV10, shifted by a fit to the scale of the DFT code's r²SCAN, and partly on a structure that a learned potential relaxed, and DFT didn't."]}, "run_times": {"this_property": ["r²SCAN+SOC single point with band energies, 3 runs (7 atoms, 4×4×4 k-mesh): from 12 s (bands at 39 k-points) to 27 s (bands at 132 k-points) on 16 vCPUs (AMD EPYC), summing to 61 s.", "BoltzTraP2, band interpolation and Boltzmann transport (7 atoms, 16 bands, 267 irreducible k-points): 7 s on 4 vCPUs (Intel Xeon).", "BoltzTraP2, band interpolation and search for valleys (7 atoms, 16 bands, 267 irreducible k-points): 3 s on 4 vCPUs (Intel Xeon).", "Together these used 17 vCPU-minutes."]}}